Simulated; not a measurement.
{"formula": "Hg3CdS4", "space_group": "I-42m", "property": "point defect", "of": {"defect": "S on Cd's site"}, "method": {"name": "DD-RSH-CAM supercell at one k-point, with the atoms held where r²SCAN+rVV10 left them after a search in PBEsol, and corrected for its size", "program": "VASP 6.6.1, with our DFT code for the band gap and the permittivities, and pydefect 0.10.1 for the correction", "known_error": "This sort of defect wasn't checked systematically, but donors' levels deeper than 0.1 eV were 0.4 eV from measured ones on average, and anion vacancies' 0.2 eV."}, "notes": ["Those differ slightly, which adds to the error of any difference between the runs, and can by itself fail a check.", "The remaining notes are on the crystal's structure and ground state.", "The ground state's two gaps alone don't show whether spin–orbit coupling has inverted the bands."], "caution": "Some of these results are doubtful; see the notes after them.", "structure": {"cell": {"a": 5.883, "c": 11.767}, "sites": [["Hg", "2a", 0, 0, 0], ["Hg", "4d", 0, 0.5, 0.25], ["Cd", "2b", 0, 0, 0.5], ["S", "8i", 0.2484, 0.2484, 0.3758]], "relaxed_in": "r²SCAN+rVV10", "starting_structure": "a calculated one from the Alexandria database"}, "values": {"host_band_gap_eV": 0.99, "stable_charges": [4, 3, 2, 1, 0], "further_charges_may_be_stable": true, "transition_levels": [{"charges": "+4/+3", "above_valence_band_eV": 0.21, "below_conduction_band_eV": 0.78}, {"charges": "+3/+2", "above_valence_band_eV": 0.33, "below_conduction_band_eV": 0.66}, {"charges": "+2/+1", "above_valence_band_eV": 0.35, "below_conduction_band_eV": 0.65}, {"charges": "+1/0", "above_valence_band_eV": 0.81, "below_conduction_band_eV": 0.18}]}, "ground_state": {"method": "r²SCAN+rVV10", "program": "our DFT code", "energy_above_hull_meV_per_atom": 35, "magnetic_order": "none"}, "notes_on_the_results": {"notes": ["Charges from +4 to 0 were calculated, in a supercell of 48 atoms whose images lie 11.0 Å apart. There, at one mean-value k-point, away from Γ, VASP relaxed 15 defect structures with PBEsol, and then, with r²SCAN+rVV10, the best at each charge that the defect held. A relaxation stops, often at its first step in the second functional, once it is predicted to gain under 4 meV more in the first or 8 meV in the second, and that gain is counted. One that runs out of steps may have up to 50 meV left. The size correction (after Kumagai and Oba) uses a static permittivity of 18.3 to 18.4 by axis, from our DFT code's perturbation theory with r²SCAN. That functional gives this crystal a direct gap of only 0.24 eV, so the permittivity is a rough one, from a coarse k-mesh that avoids the points of high symmetry.", "VASP then ran DD-RSH-CAM on five of the defect's structures and on the perfect cell, with the atoms held. Those are the states that were stable in r²SCAN or might become so, and the hybrid hasn't tested any other charge. The valence-band top is the perfect cell's highest level, moved by r²SCAN's step from its k-point to the true top, and the gap of 1.0 eV is DD-RSH-CAM's by our DFT code. These values leave out spin–orbit coupling, which narrows the ground state's gap by 0.05 eV. DD-RSH-CAM's share of exact exchange falls from 100% at short range to 10% at long range, which is the inverse of the crystal's electronic permittivity, and is half way between at 0.4 Å.", "As the Fermi level rises through the gap, the defect's charge goes from +4 to +3, then +2, then +1, then 0. (+4/+3) lies 0.21 eV above the valence-band top and 0.78 eV below the conduction-band bottom. (+3/+2) lies 0.33 eV above the valence-band top and 0.66 eV below the conduction-band bottom. (+2/+1) lies 0.35 eV above the valence-band top and 0.65 eV below the conduction-band bottom. (+1/0) lies 0.81 eV above the valence-band top and 0.18 eV below the conduction-band bottom. No negative state was found to be stable in the gap.", "Counting from the valence-band top, the study from r²SCAN+rVV10's energies, in HSE06's gap of 0.8 eV, has (+2/+1) at 0.20 eV; (+1/0) at 0.62 eV. That puts (+2/+1) 0.62 eV and (+1/0) 0.20 eV below HSE06's conduction-band bottom.", "At a charge of +4, it has 4 S at 2.00 to 2.15 Å, where Cd had 4 S at 2.53 Å. At a charge of +3, with one unpaired electron and 43% of the atoms' spin on one S, it has 3 S at 1.99 to 2.16 Å, where Cd had 4 S at 2.53 Å (of which 1 S is now 2.88 Å away), and lies 0.3 Å off the site. At a charge of +2, it has 2 S at 1.97 to 2.07 Å, where Cd had 4 S at 2.53 Å (of which 2 S are now 2.77 Å away), and lies 0.3 Å off the site. At a charge of +1, with one unpaired electron and 43% of the atoms' spin on one S, it has 2 S at 2.00 to 2.04 Å, where Cd had 4 S at 2.53 Å (of which 2 S are now 2.96 to 2.99 Å away), and lies 0.9 Å off the site, and one S atom has moved 0.8 Å off its site. At a charge of 0, it has 2 S at 2.06 to 2.11 Å, where Cd had 4 S at 2.53 Å (of which 2 S are now 2.89 to 3.21 Å away), and lies 1.1 Å off the site, and 2 S atoms have moved 0.6 to 0.7 Å off their sites.", "At a charge of +3, DD-RSH-CAM leaves a force of 0.8 eV/Å, net of any in the perfect cell, on an atom, so that state might gain up to some tenths of an eV by relaxing.", "No run was made at a negative charge, since the search stops where PBEsol shows no level of the defect's own for more electrons, so such a state isn't ruled out. That near the valence-band top, and at so high a charge, (+4/+3) may not lie in the gap at all, given the error of the correction for the cell's size.", "Places off the site weren't searched at a charge of +4, and so small an ion may lie lower at one. Only the nearest neighbours are listed, so longer bonds may be left out.", "The charges +3 and +2 are stable by 0.06 eV at most, which is within this method's error, so they may not all be stable.", "The remaining notes are on the crystal's structure and ground state.", "In r²SCAN+rVV10, a gap as narrow as this crystal's is often half the real one, or less."]}, "run_times": {"this_property": ["Our DFT code, r²SCAN DFPT permittivity and Born charges with their ground state (8 atoms, 200 k-points, 10×10×10 k-mesh for the density and further k-points of its own for the field's response): 41 s on 16 vCPUs (AMD EPYC).", "Our DFT code, RPA@r²SCAN dielectric matrix at one q-point with its ground state (8 atoms, 4 k-points, 849 empty bands, 150 eV screening cutoff): 19 s on 16 vCPUs (AMD EPYC).", "Our DFT code, DD-RSH-CAM single point (8 atoms, 75 k-points): 44 s on 16 vCPUs (AMD EPYC).", "Our DFT code, DD-RSH-CAM's screened stand-in single point with band energies (8 atoms, 75 k-points, bands at 3 k-points): 63 s on 16 vCPUs (AMD EPYC).", "Our DFT code, r²SCAN single point, 2 runs (8 atoms): 7 s (200 k-points) and 10 s (75 k-points) on 4 vCPUs.", "Our DFT code, r²SCAN single point with band energies, 3 runs (8 atoms): from 7 s (147 k-points, bands at 3 k-points) to 22 s (147 k-points, bands at 70 k-points) on 4 vCPUs, summing to 37 s.", "Our DFT code, HSE06 single point (8 atoms, 75 k-points): 35 s on 16 vCPUs (AMD EPYC).", "Our DFT code, HSE06 single point with band energies (8 atoms, 75 k-points, bands at 3 k-points): 58 s on 16 vCPUs (AMD EPYC).", "Our DFT code, r²SCAN DFPT permittivity and Born charges with their ground state (8 atoms, 75 k-points): 9.1 min on 4 vCPUs (AMD EPYC).", "Our DFT code, r²SCAN DFPT Γ-point phonons with their ground state (8 atoms, 75 k-points): 7.1 min on 16 vCPUs (AMD EPYC).", "pydefect, finite-size charge corrections, 19 runs: 2 to 3 s each on 4 vCPUs (AMD EPYC), summing to 41 s.", "Its runs, timed or not, include those on the perfect crystal, and the semilocal search for the defect's structures."]}}